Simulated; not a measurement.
{"formula": "Lu(OH)3", "space_group": "R-3", "property": "band gap", "method": {"name": "HSE06, without phonons or spin–orbit coupling, but for the values that name the coupling", "program": "dft"}, "notes": ["The change that spin–orbit coupling makes to the gap is from HSE06 made self-consistent with it.", "Coordinates of k are in the reciprocal axes of the conventional cell."], "structure": {"cell": {"a": 11.539, "c": 7.124}, "sites": [["Lu", "3a", 0, 0, 0], ["Lu", "9e", 0.5, 0, 0], ["O", "18f", 0.0037, 0.1656, 0.1678], ["O", "18f", 0.0495, 0.2651, 0.601], ["H", "18f", 0.0363, 0.795, 0.9133], ["H", "18f", 0.0907, 0.225, 0.679]], "relaxed_in": "r²SCAN", "starting_structure": "a calculated one from the Alexandria database"}, "values": {"band_gap_eV": 6.64, "gap_type": "indirect, but nearly direct", "valence_top_at": "zone-boundary point k = (0, 1, 0.5)", "conduction_bottom_at": "Γ", "least_direct_gap_eV": 6.67, "least_direct_gap_at": "Γ", "band_gap_with_spin_orbit_eV": 6.58, "gap_type_with_spin_orbit": "indirect", "least_direct_gap_with_spin_orbit_eV": 6.62}, "ground_state": {"method": "r²SCAN", "program": "dft", "energy_above_hull_meV_per_atom": 0, "band_gap_eV": 5.14, "magnetic_order": "none"}, "notes_on_the_results": {"on_the_method": {"known_error": "In our tests on 19 crystals other than halides to which it gave over 6 eV, HSE06 missed the measured gap, mostly an edge of absorption, by 0.65 eV on average, and was usually too narrow."}}, "run_times": {"this_property": ["HSE06 single point with band energies (28 atoms, 3×3×3 k-mesh, bands at 3 k-points): 25 s on 16 vCPUs (AMD EPYC).", "r²SCAN+SOC single point with band energies (28 atoms, 3×3×3 k-mesh, with a search for the band edges over many further k-points): 10 s on 16 vCPUs (AMD EPYC).", "HSE06+SOC single point with band energies (28 atoms, 3×3×3 k-mesh, bands at 1 k-point): 80 s on 32 vCPUs (AMD EPYC).", "Together these used 52 vCPU-minutes."]}}